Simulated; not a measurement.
{"formula": "Hf3Pd4Sb4", "space_group": "Pm", "property": "relaxed structure and formation energy", "method": {"name": "r²SCAN", "program": "dft", "known_error": "On compounds other than oxides and halides in our tests, it missed measured formation enthalpies by 0.06 eV per atom and volumes by 1.6% on average. Its competing phases and elements may have used any of our builds. Put on one zero, their energies agreed within 0.13 meV per atom in nine of ten, but about one magnetic run in fifty ended in another state."}, "notes": ["A learned potential took the relaxation's first steps, and DFT finished it. No distortion of lower symmetry was looked for, except any that an order of spins or orbitals brings, so the crystal may be unstable against one.", "The values with spin–orbit coupling rest on a further run, with no atom moved. All the others leave it out.", "The hull is built from a list of measured and predicted phases of these elements, in the same method. Most of those were relaxed by a learned potential and then loosely by DFT, which in a few left the potential's cell as it was.", "In our tests the cohesive energies of 22 transition metals missed by 0.4 eV per atom on average, and a compound carries its elements' errors in proportion.", "The states at the Fermi level are averaged over about 0.1 eV.", "A label such as Hf1 counts that element's sites, in the structure's order.", "The formation energy is relative to hcp Hf, fcc Pd (ferromagnetic in r²SCAN, unlike the real metal; the moments lower that metal by about 10 meV per Pd atom) and rhombohedral Sb."], "values": {"formation_energy_eV_per_atom": -0.645, "energy_above_hull_meV_per_atom": 108, "cohesive_energy_eV_per_atom": 4.8, "band_gap_eV": 0.0, "states_at_fermi_level_per_eV_per_atom": 0.14, "unenhanced_sommerfeld_coefficient_mJ_per_K2_per_mol_of_atoms": 0.32, "density_g_per_cm3": 10.55, "volume_Å3_per_atom": 20.72, "magnetic_order": "none", "formation_energy_with_spin_orbit_eV_per_atom": -0.639, "band_gap_with_spin_orbit_eV": 0.0, "states_at_fermi_level_with_spin_orbit_per_eV_per_atom": 0.13, "dimensions_of_bonding": 3, "is_polar": true, "nearest_neighbours_Å": {"Pd–Sb": 2.61, "Hf–Sb": 2.8, "Hf–Pd": 2.93}, "neighbours": {"Hf1": "5 Sb (1 at 2.80, 2 at 2.87 and 2 at 2.98 Å), 6 Pd at 2.99 to 3.61 Å and 2 Hf at 3.42 and 3.63 Å", "Hf2": "6 Pd at 2.93 to 3.45 Å, 5 Sb (2 at 2.94, 1 at 2.95 and 2 at 3.08 Å) and 2 Hf at 3.42 and 3.63 Å", "Hf3": "5 Sb (3 at 2.93 and 2 at 3.06 Å) and 6 Pd at 2.94 to 3.41 Å", "Pd1": "4 Sb (1 at 2.66, 2 at 2.69 and 1 at 2.77 Å), 2 Pd at 2.82 Å and 3 Hf (1 at 2.93 and 2 at 2.97 Å)", "Pd2": "4 Sb (1 at 2.61, 2 at 2.64 and 1 at 2.74 Å), 4 Hf (1 at 2.99, 2 at 3.23 and 1 at 3.45 Å) and 2 Pd at 3.12 Å", "Pd3 and Pd4": "4 Sb at 2.65 to 2.83 Å, 5 Hf at 2.94 to 3.41 Å and 2 Pd at 2.82 to 3.12 Å", "Sb1": "4 Pd (1 at 2.66, 2 at 2.67 and 1 at 2.74 Å) and 3 Hf (2 at 2.93 and 1 at 2.95 Å)", "Sb2": "4 Pd (1 at 2.61 and 3 at 2.77 Å) and 3 Hf (1 at 2.80 and 2 at 3.06 Å)", "Sb3": "4 Pd (2 at 2.69, 1 at 2.71 and 1 at 2.76 Å) and 4 Hf (2 at 2.87 and 2 at 3.08 Å)", "Sb4": "4 Pd (2 at 2.64, 1 at 2.65 and 1 at 2.83 Å) and 5 Hf (1 at 2.93, 2 at 2.94 and 2 at 2.98 Å)"}, "shortest_distances_of_other_pairs_Å": {"Sb–Sb": 3.84}, "lowest_mixture_of_other_formulas": [{"formula": "Hf3PdSb7", "space_group": "Pnma", "share_of_atoms": 0.455, "formation_energy_eV_per_atom": -0.472, "structure_is_from": "the Materials Project"}, {"formula": "HfPd3", "space_group": "P6_3/mmc", "share_of_atoms": 0.43, "formation_energy_eV_per_atom": -0.881, "structure_is_from": "the Materials Project"}, {"formula": "Hf5Sb9", "space_group": "P4/n", "share_of_atoms": 0.116, "formation_energy_eV_per_atom": -0.498, "structure_is_from": "the Materials Project"}], "energy_above_that_mixture_meV_per_atom": 6}, "structure": {"cell": {"a": 6.882, "b": 4.16, "c": 7.962, "beta": 90.82}, "sites": [["Hf", "1a", 0, 0, 0], ["Hf", "1a", 0.4863, 0, 0.096], ["Hf", "1b", 0.567, 0.5, 0.4993], ["Pd", "1a", 0.4196, 0, 0.7321], ["Pd", "1a", 0.8866, 0, 0.3613], ["Pd", "1b", 0.1832, 0.5, 0.2245], ["Pd", "1b", 0.655, 0.5, 0.8621], ["Sb", "1a", 0.28, 0, 0.4187], ["Sb", "1a", 0.8173, 0, 0.6829], ["Sb", "1b", 0.2553, 0.5, 0.8903], ["Sb", "1b", 0.7739, 0.5, 0.18]], "relaxed_in": "r²SCAN", "before_relaxation": {"source": "a calculated one from the Open Quantum Materials Database", "space_group": "Pm", "cell": {"a": 6.811, "b": 4.219, "c": 7.983, "beta": 91.36}, "sites": [["Hf", "1a", 0, 0, 0], ["Hf", "1a", 0.4843, 0, 0.0912], ["Hf", "1b", 0.5607, 0.5, 0.4935], ["Pd", "1a", 0.4107, 0, 0.7283], ["Pd", "1a", 0.8683, 0, 0.3596], ["Pd", "1b", 0.1929, 0.5, 0.2175], ["Pd", "1b", 0.6526, 0.5, 0.8563], ["Sb", "1a", 0.2694, 0, 0.4132], ["Sb", "1a", 0.8138, 0, 0.6812], ["Sb", "1b", 0.2477, 0.5, 0.881], ["Sb", "1b", 0.7731, 0.5, 0.1751]]}}, "notes_on_the_results": {"notes": ["The crystal lies 108 meV per atom above another structure of this formula, one from OQMD in space group I-42m. That structure has a formation energy of −0.753 eV per atom and 22.6 Å³ per atom, and is listed with 11 atoms in its primitive cell. On its own mesh of k-points, that structure's gap is 0.8 eV in r²SCAN (a full calculation, which looks between those k-points, may find it up to 1 eV narrower, or closed).", "No lower state came from starting with parallel spins.", "It has no gap, as the valence and conduction bands overlap, by at least 0.29 eV.", "With spin–orbit coupling it has no gap, as the valence and conduction bands overlap by at least 0.27 eV. Without it there is none, as they overlap by at least 0.29 eV. The two overlaps come from different k-points, so a change in them needn't all be the coupling's."]}, "run_times": {"relaxation_and_ground_state": ["The learned potential PET-MAD, first guess at the structure, which DFT may not use (11 atoms): 13 s on 4 vCPUs (AMD EPYC).", "r²SCAN single point, 2 runs (11 atoms): 29 s (144 k-points, light settings) and 41 s (48 k-points, spin-polarised) on 4 vCPUs (Intel Xeon).", "r²SCAN single point, 3 runs (11 atoms): from 14 s (144 k-points, spin-polarised, light settings) to 33 s (378 k-points) on 16 vCPUs, summing to 66 s.", "r²SCAN relaxation (11 atoms, 180 k-points, 8 steps): 64 s on 16 vCPUs (Intel Xeon).", "r²SCAN single point with band energies, 2 runs (11 atoms, 200 k-points): 29 s (bands at 45 k-points) and 73 s (bands at 288 k-points) on 16 vCPUs (Intel Xeon).", "r²SCAN single point with band energies (11 atoms, 200 k-points, bands at 10 k-points): 67 s on 4 vCPUs (Intel Xeon).", "r²SCAN single point with density of states (11 atoms, 105 k-points, 840-point k-mesh for the density of states): 26 s on 16 vCPUs (AMD EPYC).", "r²SCAN+SOC single point with density of states (11 atoms, 105 k-points, 840-point k-mesh for the density of states): 2.9 min on 16 vCPUs (Intel Xeon).", "r²SCAN+SOC single point with band energies (11 atoms, 105 k-points, bands at 14 k-points): 81 s on 16 vCPUs (Intel Xeon).", "Together these used 2.4 vCPU-hours."]}}